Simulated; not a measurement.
{"step": "CH3NH2* → CH3* + NH2*", "face": "Al₃Ta(110)", "about": "Part of a network of reactions for the thermal atomic layer deposition of Al3Ta on itself. The slab was cut from the crystal at rev-vdW-DF2's lattice (a = 3.846, c = 8.550 Å), and is 8.1 Å thick, with its lowest 57% of atoms held and Al outermost. In rev-vdW-DF2 it had the lowest surface energy of 23 endings of 9 low-index faces that aren't polar, each in its smallest cell, at chemical potentials midway between those of the film's equilibria with its two neighbouring solids. In rev-vdW-DF2's tests of this slab with Cl, CO and an adatom, a finer k-mesh than the energies' moved an energy of adsorption by up to 0.01 eV (0.7%), a wider cell (where the site was the same) by 0.01 eV (0.6%), and more held layers by 0.04 eV (2.3%), where the percentages are of those energies' mean size.", "method": "Plane-wave PAW DFT in our DFT code. rev-vdW-DF2 made the structures and vibrations, from starts that learned potentials proposed, and r²SCAN+rVV10, optB88-vdW and RPBE are single points on those structures. optB88-vdW is close kin to rev-vdW-DF2, so their agreement shows little, and RPBE has no dispersion, so it binds large fragments too weakly. A star marks what is adsorbed. Each fragment is alone in its cell on a clean face, where a film that grows is crowded and rough. Energies are electronic, with no zero-point energy unless they say so. The slab is Al66Ta18, with its lowest 48 atoms held, in a cell of 1.40 nm² by 25 Å, with a dipole correction. Its k-mesh is 2×2 shifted for structures and 3×3 for energies, which are extrapolated from a Gaussian smearing of 0.2 eV. Each energy had a search for lower electronic states. rev-vdW-DF2's also tested for a magnet, and the other methods have spin only where it found one. Wavenumbers are with the slab held still, so by the reduced mass the stretch of a bond to one of its atoms is too low, by up to about half where that atom is much the lighter. Reactants and products are each at their lowest found, and apart, from runs that aren't among those timed here. Free molecules and solids were relaxed in rev-vdW-DF2 too, in cells and meshes of their own, and each method has one cutoff for them and the slab. Atoms count as bonded within 1.22 times the sum of their covalent radii plus 0.1 Å, and hollows of different stacking aren't told apart.", "search": "The learned potential PET-MAD began 18 scans and 40 guesses with the bonds half made, and refined the lowest, which it also tried at 24 other places. Another learned potential climbed from 32 copies of the lowest tops. DFT tried 4 of the lowest paths, and a lower one may exist. Moves between sites and conformers are taken to be faster than the step. One calculator jumped between all these structures, which is the likely cause of any warning on its trajectory's energy.", "known_errors": ["Against 15 barriers of small molecules on Ru, Rh, Ir and NiAl, derived from measurements (three are those of functionals that match molecular beams, one of them RPBE), the mean absolute error was 0.41 eV (46% of the mean size) in rev-vdW-DF2, 0.50 (55%) in r²SCAN+rVV10, 0.35 (39%) in optB88-vdW and 0.16 (18%) in RPBE. On average rev-vdW-DF2 put the 7 from the gas 0.56 eV (77%) too low, the 5 splittings on the surface 0.29 eV (31%) too low and the 3 recombinations 0.28 eV (22%) too high. In rev-vdW-DF2, 29 differences between them of over 0.2 eV (0.87 on average) were 58% off, and 86% had the right sign. So rev-vdW-DF2 missed our pass mark (0.2 eV and 25%, with differences under 50% off and 85% right in sign). RPBE met it. Trends between faces are barely tested. No measured case had a halogen, a precursor or a large ligand, or was on Mo or a silicide.", "A random 162 steps were searched again on PET-MAD alone, about three times as hard and from another seed. In rev-vdW-DF2 its top was over 0.1 eV lower (about 14% of a typical barrier) in 24, and that much higher in 11. Only 10 of the lower ones were converged saddles that lead to the products, and those were at most 0.5 eV lower.", "As a test of the program alone, VASP made r²SCAN+rVV10 single points on the same structures for 1099 steps of smaller fragments without spin. Its barriers differed from our DFT code's by a mean 0.004 eV (0.6% of their mean size), and by at most 0.03."], "outcome": "The top is a saddle that was converged on DFT's forces, with a negative curvature along its mode. DFT relaxations from its two sides gave the structures before and after it. Those could stop at 0.05 eV/Å, so either may be a shelf and no true minimum.", "top_above_the_reactants_eV": {"rev-vdW-DF2": 1.87, "r²SCAN+rVV10": 1.88, "optB88-vdW": 1.79, "RPBE": 1.79, "range": "0.09 eV, 5% of their mean size (0.09 eV without RPBE)"}, "top_above_the_free_molecule_eV": {"rev-vdW-DF2": 0.78, "r²SCAN+rVV10": 0.69, "optB88-vdW": 0.69, "RPBE": 1.18, "range": "0.49 eV, 59% of their mean size (0.09 eV without RPBE)", "signs": "agree"}, "reaction_energy_eV": {"rev-vdW-DF2": -0.82, "r²SCAN+rVV10": -0.81, "optB88-vdW": -0.92, "RPBE": -0.82, "range": "0.11 eV, 13% of their mean size (0.11 eV without RPBE)", "signs": "agree"}, "rates": {"about": "By transition-state theory, at kT/h over the highest in free energy of the top and the two sides, with no tunnelling, diffusion or count of equivalent paths. Where two fragments meet, a constant is per site, and is to be multiplied by both coverages. The adsorbate's atoms vibrate harmonically on a rigid slab, with imaginary modes and those under 50 cm⁻¹ raised to that, which understates the entropy of what is loosely bound.", "°C": [200, 300, 400], "forward": {"rev-vdW-DF2_zero_point_change_to_the_top_eV": -0.21, "rev-vdW-DF2_prefactor_over_the_top_at_300_°C_per_s": "4.6e+13", "log10_rate_constant_per_s": {"rev-vdW-DF2": [-4.2, -0.9, 1.4], "r²SCAN+rVV10": [-4.2, -1.0, 1.4], "optB88-vdW": [-3.3, -0.2, 2.0], "RPBE": [-3.3, -0.2, 2.0], "range": [0.9, 0.8, 0.6], "range_without_RPBE": [0.9, 0.8, 0.6]}}, "backward": {"rev-vdW-DF2_zero_point_change_to_the_top_eV": -0.06, "rev-vdW-DF2_prefactor_over_the_top_at_300_°C_per_s": "2.7e+13", "log10_rate_constant_per_s": {"rev-vdW-DF2": [-14.7, -9.7, -6.2], "r²SCAN+rVV10": [-14.7, -9.7, -6.2], "optB88-vdW": [-14.9, -9.9, -6.3], "RPBE": [-13.8, -9.0, -5.6], "range": [1.1, 0.9, 0.7], "range_without_RPBE": [0.2, 0.2, 0.1]}}, "from_the_gas": {"about": "Of an ideal gas that is trapped at every collision, and then either leaves or takes this step, on 15 sites a nm².", "collisions_per_site_and_s_at_10_Pa": [14000.0, 13000.0, 12000.0], "log10_chance_per_collision": {"rev-vdW-DF2": [-10.0, -8.5, -7.4], "r²SCAN+rVV10": [-9.0, -7.7, -6.7], "optB88-vdW": [-9.0, -7.7, -6.7], "RPBE": [-14.2, -12.0, -10.4], "range": [5.2, 4.3, 3.7], "range_without_RPBE": [1.0, 0.8, 0.7]}}}, "in_rev-vdW-DF2": {"apart": {"CH3NH2*": "N to 1 Al", "CH3*": "C to 1 Al", "NH2*": "N to 2 Al"}, "along_the_path": {"before": {"eV_against_the_top_on_the_structures_mesh": -1.84, "parting_C1–N5_Å": 1.49, "bonded": "N to 1 Al"}, "top": {"eV_against_the_top_on_the_structures_mesh": 0.0, "parting_C1–N5_Å": 2.3, "bonded": "N to 1 Al"}, "after": {"eV_against_the_top_on_the_structures_mesh": -2.63, "parting_C1–N5_Å": 4.08, "bonded": "C to 1 Al; N to 2 Al"}}, "at_the_top": {"bonds_to_the_slab_Å": {"N5–Al(s)": [1.92]}, "own_bonds_Å": {"C1–H2": 1.09, "C1–H3": 1.09, "C1–H4": 1.09, "N5–H6": 1.02, "N5–H7": 1.02}, "bader_charge_e": -0.62, "bader_charges_e": {"C1": -0.08, "H2": 0.03, "H3": 0.03, "H4": 0.03, "N5": -1.37, "H6": 0.37, "H7": 0.37}, "work_function_eV": {"clean": 4.01, "with_it": 3.77}, "moment_of_the_cell_μB": 0.67, "largest_move_of_a_slab_atom_Å": 0.13, "wavenumbers_cm-1": "556i 50 70 109 119 146 404 487 524 587 632 697 790 1366 1369 1478 3007 3170 3175 3378 3490", "structure_Å": "C1 0.00 0.00 3.38; H2 0.52 0.88 3.01; H3 -0.57 0.09 4.30; H4 0.43 -0.97 3.14; N5 -1.69 -0.01 1.81; H6 -1.98 0.87 2.24; H7 -2.09 -0.80 2.32; Al(s) -0.79 -0.17 0.13"}}, "notes": ["No barrier was sought between the gas and its adsorbed state."], "run_times": ["a search for a fragment's poses with the learned potential PET-MAD (91 atoms): 167 s on 16 vCPUs (AMD EPYC).", "a search for a step's saddles with the learned potential PET-MAD (91 atoms): 598 s on 16 vCPUs (AMD EPYC).", "rev-vdW-DF2 search for a saddle and its ends in our DFT code, with the learned potential PET-MAD choosing the steps, 3 runs (91 atoms): 680 to 2,352 s each on 16 vCPUs (AMD EPYC, Intel Xeon).", "rev-vdW-DF2 relaxation of a slab in our DFT code (84 atoms): 35 s on 16 vCPUs (AMD EPYC).", "rev-vdW-DF2 single point on a slab in our DFT code, with a search for lower electronic states, 4 runs (84 to 91 atoms): 18 to 1,012 s each on 16 vCPUs (AMD EPYC).", "r²SCAN+rVV10 single point on a slab in our DFT code, with a search for lower electronic states, 3 runs (84 to 91 atoms): 126 to 263 s each on 16 vCPUs (AMD EPYC).", "optB88-vdW single point on a slab in our DFT code, with a search for lower electronic states, 3 runs (84 to 91 atoms): 29 to 389 s each on 16 vCPUs (AMD EPYC, Intel Xeon).", "RPBE single point on a slab in our DFT code, with a search for lower electronic states, 3 runs (84 to 91 atoms): 28 to 253 s each on 16 vCPUs (AMD EPYC).", "searches for saddles and their ends with a learned potential, and not DFT (91 atoms): 29 s on one shared H100.", "rev-vdW-DF2 force constants of an adsorbate by finite differences in our DFT code, 4 runs (91 atoms): 263 to 655 s each on 16 vCPUs (AMD EPYC)."]}